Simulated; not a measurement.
{"series": "H on P's site in different crystals, at a charge of 0, as a scatterer of heat", "what_changes": "the host, in order of its own conductivity", "about": "These values are gathered from the members' own records, and the series may have further members that aren't given here. A pair of members is compared in the methods that have both. The methods disagree on it if two put it in opposite orders, each by more than any stated margin, and it's otherwise too close to tell if one is within that margin. Signs are counted likewise. A percentage is null where the mean size is within the margin. Agreement between methods doesn't show that they're right.", "quantities": [{"quantity": "the thermal resistivity that 1e20 defects per cm³ add at 300 K, in m K/kW", "methods_and_checks": ["Each value is from VASP's force constants in that method, our T-matrix for one defect, and phono3py's Boltzmann equation, with our own sum over the three lowest branches. HSE06 and PBEsol take part of their force constants from r²SCAN, so the three aren't independent. Scattering by free carriers is left out, and for dopants that give them the measured added resistivity is typically four times r²SCAN's. For other impurities r²SCAN's is typically off by a factor of 1.6, either way. Both missed our pass mark of 1.5. Defects nearly always lower the conductivity, so the tally of signs says little here."], "members": [{"member": "InP", "note": "In r²SCAN the guest has moved 1.4 Å off the site of the P that it replaces, so it isn't a plain substitution, and is more like an interstitial beside a vacancy.", "r²SCAN": 40.5, "HSE06": 39.6, "PBEsol": 43.5}, {"member": "GaP", "note": "In r²SCAN the guest has moved 1.2 Å off the site of the P that it replaces, so it isn't a plain substitution, and is more like an interstitial beside a vacancy.", "r²SCAN": 21.4, "HSE06": 21.8, "PBEsol": 21.4}, {"member": "AlP", "note": "In r²SCAN the guest has moved 1.3 Å off the site of the P that it replaces, so it isn't a plain substitution, and is more like an interstitial beside a vacancy.", "r²SCAN": 15.8, "HSE06": 14.8, "PBEsol": 18.4}, {"member": "BP", "note": "In r²SCAN the guest has moved 0.9 Å off the site of the P that it replaces, so it isn't a plain substitution.", "r²SCAN": 4.63, "HSE06": 4.67, "PBEsol": 4.92}], "agreement": {"all methods": {"on_each_member's_sign": {"agree": 4, "disagree": 0}, "on_each_pair's_order": {"agree": 6, "disagree": 0}}, "HSE06 against r²SCAN": {"on_each_member's_sign": {"agree": 4, "disagree": 0}, "on_each_pair's_order": {"agree": 6, "disagree": 0}, "mean_difference": -0.365, "mean_absolute_difference_as_percent_of_the_mean_size": 2.8, "mean_absolute_difference_in_changes_between_members_as_percent_of_their_mean_size": 4.5}, "PBEsol against r²SCAN": {"on_each_member's_sign": {"agree": 4, "disagree": 0}, "on_each_pair's_order": {"agree": 6, "disagree": 0}, "mean_difference": 1.47, "mean_absolute_difference_as_percent_of_the_mean_size": 7.2, "mean_absolute_difference_in_changes_between_members_as_percent_of_their_mean_size": 10.0}}}, {"quantity": "the fall in the conductivity, as a mean over directions, at 300 K with 1e20 defects per cm³, in per cent", "methods_and_checks": ["Each value is from VASP's force constants in that method, our T-matrix for one defect, and phono3py's Boltzmann equation, with our own sum over the three lowest branches. HSE06 and PBEsol take part of their force constants from r²SCAN, so the three aren't independent. Scattering by free carriers is left out, and for dopants that give them the measured added resistivity is typically four times r²SCAN's. For other impurities r²SCAN's is typically off by a factor of 1.6, either way. Both missed our pass mark of 1.5. Defects nearly always lower the conductivity, so the tally of signs says little here."], "members": [{"member": "InP", "note": "In r²SCAN the guest has moved 1.4 Å off the site of the P that it replaces, so it isn't a plain substitution, and is more like an interstitial beside a vacancy.", "r²SCAN": 72.0, "HSE06": 73.5, "PBEsol": 69.5}, {"member": "GaP", "note": "In r²SCAN the guest has moved 1.2 Å off the site of the P that it replaces, so it isn't a plain substitution, and is more like an interstitial beside a vacancy.", "r²SCAN": 68.8, "HSE06": 71.1, "PBEsol": 67.8}, {"member": "AlP", "note": "In r²SCAN the guest has moved 1.3 Å off the site of the P that it replaces, so it isn't a plain substitution, and is more like an interstitial beside a vacancy.", "r²SCAN": 63.0, "HSE06": 61.2, "PBEsol": 60.8}, {"member": "BP", "note": "In r²SCAN the guest has moved 0.9 Å off the site of the P that it replaces, so it isn't a plain substitution.", "r²SCAN": 67.7, "HSE06": 70.6, "PBEsol": 70.0}], "agreement": {"margin": 1.0, "all methods": {"on_each_member's_sign": {"agree": 4, "disagree": 0}, "on_each_pair's_order": {"agree": 4, "disagree": 1, "too_close_to_tell": 1}}, "HSE06 against r²SCAN": {"on_each_member's_sign": {"agree": 4, "disagree": 0}, "on_each_pair's_order": {"agree": 5, "disagree": 0, "too_close_to_tell": 1}, "mean_difference": 1.22, "mean_absolute_difference_as_percent_of_the_mean_size": 3.1, "mean_absolute_difference_in_changes_between_members_as_percent_of_their_mean_size": 53.0}, "PBEsol against r²SCAN": {"on_each_member's_sign": {"agree": 4, "disagree": 0}, "on_each_pair's_order": {"agree": 4, "disagree": 1, "too_close_to_tell": 1}, "mean_difference": -0.85, "mean_absolute_difference_as_percent_of_the_mean_size": 2.9, "mean_absolute_difference_in_changes_between_members_as_percent_of_their_mean_size": 55.5}}}, {"quantity": "the guest's mean stiffness against being moved alone, as a change in per cent from that of the atom that it replaces", "methods_and_checks": ["Each value is from VASP's force constants in that method, our T-matrix for one defect, and phono3py's Boltzmann equation, with our own sum over the three lowest branches. HSE06 and PBEsol take part of their force constants from r²SCAN, so the three aren't independent. Scattering by free carriers is left out, and for dopants that give them the measured added resistivity is typically four times r²SCAN's. For other impurities r²SCAN's is typically off by a factor of 1.6, either way. Both missed our pass mark of 1.5."], "members": [{"member": "InP", "note": "In r²SCAN the guest has moved 1.4 Å off the site of the P that it replaces, so it isn't a plain substitution, and is more like an interstitial beside a vacancy.", "r²SCAN": -79.0, "HSE06": -81.0, "PBEsol": -79.0}, {"member": "GaP", "note": "In r²SCAN the guest has moved 1.2 Å off the site of the P that it replaces, so it isn't a plain substitution, and is more like an interstitial beside a vacancy.", "r²SCAN": -82.0, "HSE06": -83.0, "PBEsol": -82.0}, {"member": "AlP", "note": "In r²SCAN the guest has moved 1.3 Å off the site of the P that it replaces, so it isn't a plain substitution, and is more like an interstitial beside a vacancy.", "r²SCAN": -74.0, "HSE06": -76.0, "PBEsol": -74.0}, {"member": "BP", "note": "In r²SCAN the guest has moved 0.9 Å off the site of the P that it replaces, so it isn't a plain substitution.", "r²SCAN": -56.0, "HSE06": -58.0, "PBEsol": -59.0}], "agreement": {"margin": 2.0, "all methods": {"on_each_member's_sign": {"agree": 4, "disagree": 0}, "on_each_pair's_order": {"agree": 5, "disagree": 0, "too_close_to_tell": 1}}, "HSE06 against r²SCAN": {"on_each_member's_sign": {"agree": 4, "disagree": 0}, "on_each_pair's_order": {"agree": 5, "disagree": 0, "too_close_to_tell": 1}, "mean_difference": -1.75, "mean_absolute_difference_as_percent_of_the_mean_size": 2.4, "mean_absolute_difference_in_changes_between_members_as_percent_of_their_mean_size": 3.6}, "PBEsol against r²SCAN": {"on_each_member's_sign": {"agree": 4, "disagree": 0}, "on_each_pair's_order": {"agree": 6, "disagree": 0}, "mean_difference": -0.75, "mean_absolute_difference_as_percent_of_the_mean_size": 1.0, "mean_absolute_difference_in_changes_between_members_as_percent_of_their_mean_size": 10.8}}}]}